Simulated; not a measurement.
{"formula": "Na3Tl2NbSe6", "space_group": "C2/m", "property": "plasma frequency and Fermi velocity", "method": {"name": "r²SCAN+rVV10", "program": "The DFT code and BoltzTraP2 26.3.1", "known_error": "In our tests on 28 metals, its plasma frequencies missed the measured ones by 13% in the median and were mostly too high, most of all in the magnets Fe and FeSn, at 1.7 and 2.6 times the measured."}, "notes": ["BoltzTraP2 interpolated the bands from 12530 irreducible k-points. The sums over the Fermi surface are at 300 K, without spin–orbit coupling. The plasma frequency is Drude's, unscreened. All electrons are taken to have one mean free path λ, which isn't calculated. Correlations that make electrons heavier are left out."], "structure": {"cell": {"a": 7.131, "b": 12.329, "c": 7.101, "beta": 109.89}, "sites": [["Na", "2a", 0, 0, 0], ["Na", "4g", 0, 0.3218, 0], ["Tl", "4h", 0, 0.1649, 0.5], ["Nb", "2d", 0, 0.5, 0.5], ["Se", "4i", 0.28, 0, 0.727], ["Se", "8j", 0.2251, 0.3498, 0.7272]], "relaxed_in": "r²SCAN+rVV10", "starting_structure": "a calculated one from the Alexandria database"}, "values": {"plasma_frequency_eV": 1.9, "rms_fermi_velocity_1e5_m_per_s": 4.81, "resistivity_times_mean_free_path_1e-16_ohm_m2": 69.2, "lowest_plasma_frequency_eV": 0.27, "highest_plasma_frequency_eV": 2.39, "resistivity_times_mean_free_path_along_best_axis_1e-16_ohm_m2": 44.1, "resistivity_times_mean_free_path_along_worst_axis_1e-16_ohm_m2": null}, "ground_state": {"method": "r²SCAN+rVV10", "program": "dft", "energy_above_hull_meV_per_atom": 23, "magnetic_order": "none"}, "notes_on_the_results": {"notes": ["The plasma frequency is 2.39 eV along a, 2.24 along b and 0.27 normal to the ab plane, with a root mean square of 1.90. On their own k-mesh, these sums have 0.15 states per eV and atom at the Fermi level.", "The resistivity times λ is 44.1 × 10⁻¹⁶ Ω m² along a, 49.3 along b and 2400 normal to the ab plane, with a harmonic mean of 69.2. A product of over 999 isn't given as a value, since it is only rough, and the k-mesh's noise can make it far too low."]}, "run_times": {"this_property": ["r²SCAN+rVV10 single point with band energies, 19 runs (12 atoms, 180 k-points): from 16 s (bands at 88 k-points) to 2.3 min (bands at 1,790 k-points) on 16 vCPUs (Intel Xeon), summing to 21 min.", "BoltzTraP2, band interpolation and Boltzmann transport, 4 runs (12 atoms, 2 bands): from 2 s (88 irreducible k-points) to 11 s (1,630 irreducible k-points) on 4 vCPUs (AMD EPYC), summing to 17 s.", "BoltzTraP2, band interpolation and Boltzmann transport, 2 runs (12 atoms, 2 bands): 52 s (4,578 irreducible k-points) and 8.9 min (12,530 irreducible k-points) on 32 vCPUs.", "Together these used 11 vCPU-hours."]}}